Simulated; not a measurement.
{"formula": "AgGaO2", "space_group": "R-3m", "property": "relaxed structure and ground state", "method": {"name": "vdW-DF-cx", "program": "VASP 6.6.1", "in_general": "The crystal is relaxed with density functional theory in VASP, a plane-wave PAW code, using vdW-DF-cx, a nonlocal van der Waals functional, with spin. DFT starts from a learned potential's guess (PET-MAD or PET-OMat) where that lies near the starting structure, and from the starting structure too where the guess goes far. A few collinear magnetic orders are tried wherever a moment survives, and the relaxation keeps the starting symmetry unless such an order lowers it. All this is at 0 K, for perfectly ordered crystals, without zero-point energy, spin–orbit coupling or a Hubbard U. VASP gives the energies, forces and stresses, and our own optimiser moves the atoms and the cell, with the stress corrected for the finite cutoff."}, "structure": {"cell": {"a": 2.992, "c": 18.613}, "sites": [["Ag", "3a", 0, 0, 0], ["Ga", "3b", 0, 0, 0.5], ["O", "6c", 0, 0, 0.1123]], "relaxed_in": "vdW-DF-cx", "starting_structure": "a calculated one from the Open Quantum Materials Database", "before_relaxation": {"space_group": "R-3m", "cell": {"a": 2.991, "c": 18.741}, "sites": [["Ag", "3a", 0, 0, 0], ["Ga", "3b", 0, 0, 0.5], ["O", "6c", 0, 0, 0.1125]]}}, "values": {"volume_Å3_per_atom": 12.03, "density_g_per_cm3": 7.23, "formation_energy_eV_per_atom": -1.317, "band_gap_eV": 0.66, "least_direct_gap_eV": 1.82, "magnetic_order": "none"}, "notes_on_the_results": {"notes": ["Relaxed AgGaO₂: space group R-3m, 4 atoms in the primitive cell, 12.03 Å³ per atom, 7.23 g/cm³", "Neighbours: Ag has 2 O at 2.09 Å (180° apart) and 6 Ag at 2.99 Å. Ga has 6 O at 2.00 Å [GaO₆ octahedron, angles 83 to 97°]. O has 3 Ga at 2.00 Å and 1 Ag at 2.09 Å. The shortest Ga–Ga distance is 2.99 Å and Ag–Ga 3.55 Å.", "Formation energy: −1.317 eV per atom, from fcc Ag (space group Fm-3m), α-Ga (space group Cmce) and O₂ molecules.", "Magnetism: no moments. No lower state came from starting with parallel or opposed spins.", "Band gap (vdW-DF-cx): 0.66 eV, indirect, from the zone-boundary point k = (0, 0.5, 1) to Γ. The least direct gap is 1.82 eV, at Γ. Here k is in the reciprocal axes of the conventional cell."]}, "run_times": {"this_calculation": ["VASP, vdW-DF-cx single point, 4 runs: from 19 s (4 atoms, 100 k-points, spin-polarised, light settings) to 44 s (8 atoms, 128 k-points, spin-polarised, light settings) on 16 vCPUs, summing to 2.0 min.", "The learned potential PET-OMat, finite-difference Hessian to precondition DFT's relaxation (4 atoms): 13 s on 4 vCPUs (AMD EPYC).", "VASP, vdW-DF-cx relaxation (4 atoms, 256 k-points, 3 steps): 81 s on 16 vCPUs (AMD EPYC).", "VASP, vdW-DF-cx single point with band energies (4 atoms, 400 k-points, bands at 276 k-points): 56 s on 16 vCPUs (AMD EPYC).", "Together these used 69 vCPU-minutes."]}}